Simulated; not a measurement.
{"formula": "CsNiAsF6", "space_group": "C2", "property": "refractive index and optical absorption", "method": {"name": "r²SCAN+U by independent particles, moved to HSE06's gap, without excitons, local fields, phonons or spin–orbit coupling", "program": "dft", "known_error": "We have no test on magnets, and in our tests on 54 other crystals with direct gaps over 1.2 eV, it missed the refractive index measured below the gap by 3% on average."}, "notes": ["In a magnet one shift for all transitions is crude, and those within an ion's own shell, which colour many such crystals, are missing.", "The onsets share the error of HSE06's gap. In our tests on 44 magnetic insulators of 3d metals, HSE06 missed the measured gap, mostly an edge of absorption, by 0.7 eV on average, and was usually too wide.", "Coordinates of k are in the reciprocal axes of the conventional cell.", "The remaining notes are on the crystal's structure and ground state.", "In our tests on five chlorides and bromides, the gap in r²SCAN with a U was up to 1.5 eV too narrow. We have tested no fluoride, whose gap may be several eV too narrow.", "r²SCAN+U can choose the wrong magnetic order, or give one to a crystal that really has none."], "caution": "The crystal's structure or ground state is in some doubt; see the notes after the results.", "structure": {"cell": {"a": 5.928, "b": 8.567, "c": 6.44, "beta": 92.85}, "sites": [["Cs", "2a", 0, 0, 0], ["Ni", "2b", 0, 0.6888, 0.5], ["As", "2b", 0, 0.3208, 0.5], ["F", "4c", 0.1195, 0.4853, 0.6556], ["F", "4c", 0.2188, 0.8333, 0.6622], ["F", "4c", 0.2809, 0.2009, 0.7138]], "relaxed_in": "r²SCAN+U (U = 2.4 eV on Ni)", "starting_structure": "a calculated one from the Alexandria database"}, "values": {"refractive_index_at_long_wavelengths": 1.53, "electronic_permittivity": 2.35, "refractive_index_at_589_nm": 1.55, "refractive_index_at_589_nm_by_polarisation": {"along b": 1.52, "perpendicular to the ab plane": 1.55, "along a": 1.59}, "birefringence_at_long_wavelengths": 0.065, "birefringence_at_589_nm": 0.07, "abbe_number": 48, "onset_of_direct_absorption_at_1_per_μm_eV": 5.21, "onset_above_band_gap_eV": 0.03, "onset_of_direct_absorption_at_10_per_μm_eV": 6.66, "direct_absorption_at_589_nm_per_μm": 0, "efficiency_of_an_ideal_solar_cell_0.5_μm_thick_by_direct_absorption_percent": 0.0}, "ground_state": {"method": "r²SCAN+U", "program": "dft", "energy_above_hull_meV_per_atom": 124, "magnetic_order": "ferromagnetic", "kind_of_order_is_decided_in_this_method": false}, "notes_on_the_results": {"notes": ["Every transition is moved up by 1.16 eV, which makes the least direct gap 5.18 eV, as in HSE06. That is also its band gap.", "The transition across r²SCAN+U's least direct gap, at the zone-boundary point k = (0, 1, 0.5), is weak: its Kane energy 2|p|²/m is 0.04 eV, as a mean over polarisations. The first transition at that point whose mean Kane energy is 1 eV or more lies 1.80 eV higher.", "Some polarisation reaches 1 per μm at 5.18 eV, and each has done so by 5.78 eV. But they don't all reach it at once until 6.46 eV.", "Up to 12 eV, the mean ε₂, smoothed by 0.1 eV, has peaks of 0.16 at 5.8 eV, 1.9 at 7.2 eV, 3.2 at 8.0 eV and 1.8 at 9.5 eV.", "The remaining notes are on the crystal's structure and ground state.", "The magnetic order is undecided, since the lowest states are too close to rank with confidence.", "The gap depends on the order: in r²SCAN+U and on the same k-points, another state, with opposed spins and no net moment, has a gap that is 0.06 eV wider."]}, "run_times": {"this_property": ["HSE06 single point with band energies (9 atoms, 45 k-points, bands at 6 k-points, spin-polarised): 93 s on 16 vCPUs (Intel Xeon).", "r²SCAN+U single point with independent-particle optics (9 atoms, 240 k-points, 120-point k-mesh for the optics, 81 bands, k·p interpolation between the k-points, spin-polarised): 47 s on 16 vCPUs (Intel Xeon).", "r²SCAN+U single point with independent-particle optics (9 atoms, 240 k-points, 1 k-point for the optics, 24 empty bands, spin-polarised): 38 s on 16 vCPUs (Intel Xeon).", "Together these used 47 vCPU-minutes."]}}